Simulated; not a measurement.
{"formula": "RbInVCl6", "space_group": "P-31c", "property": "magnetic ground state among collinear orders", "method": {"name": "r²SCAN+U+rVV10 (U = 1 eV on V)", "program": "dft", "known_error": "On oxides and halides with a U in our tests, it told rightly whether a magnet has a net moment or is an antiferromagnet in 158 of 184, missed measured ordered moments by 0.3 μB on average, and gave an order to 10 of 11 that really have none. Its competing phases and elements may have used any of our builds. Put on one zero, their energies agreed within 0.13 meV per atom in nine of ten, but about one magnetic run in fifty ended in another state."}, "notes": ["The moments are spins alone, and a site's is that within a sphere whose radius is about 0.4 of its atom's shortest bond.", "In our tests on five chlorides and bromides, the gap in r²SCAN with a U was up to 1.5 eV too narrow.", "The nearest spins form triangles, whose three spins can't all be opposed. So a non-collinear order, which this search leaves out, may be lower."], "caution": "Some of these results are doubtful; see the notes after them.", "structure": {"cell": {"a": 6.488, "c": 14.495}, "sites": [["Rb", "2b", 0, 0, 0], ["In", "2c", "1/3", "2/3", 0.25], ["V", "2d", "2/3", "1/3", 0.25], ["Cl", "12i", 0.0048, 0.3681, 0.6515]], "relaxed_in": "r²SCAN+U+rVV10 (U = 1 eV on V)", "starting_structure": "a calculated one from the Alexandria database"}, "values": {"magnetic_order": "antiferromagnetic", "kind_of_order_is_decided_in_this_method": true, "net_moment_μB_per_formula_unit": 0.0, "site_moments_μB": {"V": [2.47, -2.47]}, "list_of_orders": [{"order": "the ground state's order (spins opposed in 2/3 of the V–V pairs at 6.49 Å and half at 8.16 Å)", "energy_meV_per_magnetic_atom": -3.5}, {"order": "spins opposed in 2/3 of the V–V pairs at 6.49 Å and 2/3 at 8.16 Å", "energy_meV_per_magnetic_atom": -3.5}, {"order": "spins opposed in 2/3 of the V–V pairs at 6.49 Å and 1/3 at 8.16 Å", "energy_meV_per_magnetic_atom": -3.5}, {"order": "parallel spins", "energy_meV_per_magnetic_atom": 0}]}, "ground_state": {"method": "r²SCAN+U+rVV10", "program": "dft", "energy_above_hull_meV_per_atom": 13}, "notes_on_the_results": {"notes": ["By their coarse meshes of k-points, the list's energies can be several meV off.", "Spins are opposed in 2/3 of the V–V pairs at 6.49 Å and in half at 8.16 Å. With its spins parallel, the net moment is 3.00 μB per formula unit, which counts the spin outside the spheres too.", "This is the lowest state found from seven collinear starts. The list's distances and energies, per V, are from rougher runs with fewer k-points, on the structure relaxed from parallel spins. With the full k-points, and relaxed only where that promised a gain, this state lies 3.5 meV per V below parallel spins. Relaxing this order promised next to no gain, so its structure is the one to which the parallel start relaxed. The list leaves out further states, from 0.0 up."]}}